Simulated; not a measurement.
{"formula": "Ca2BiHfO6", "space_group": "R3", "property": "spontaneous polarisation and its reversal", "method": {"name": "r²SCAN, by the Berry phase along a path from a relaxed non-polar structure, at 0 K", "program": "The DFT code, with our own scripts for that structure, the path, the branch and the barrier", "known_error": "In our tests on 22 ferroelectric phases, the polarisation at 0 K was typically 28% from the one measured at finite temperature and usually too high, by half or more in all five with barriers under 5 meV per atom. At worst it was 6.6 times the measured one in SrBi₂Ta₂O₉ and 3.5 times in Sn₂P₂S₆, or 1.9 and 2.3 times other published values, which we took up only after seeing those misses. No measurement tests the barrier or the field."}, "notes": ["The polarisation is the change from the reference, a non-polar structure halfway to the reversed crystal, on the one branch that the Berry phase follows over 10 points of a path from there to the crystal, which are interpolated and not relaxed. It is the charge that this route carries, and one that moves other atoms, or turns whole molecules, can give another size or the opposite sign.", "The reference was relaxed with its symmetry held, and is given with its own axes, origin and order of sites.", "The shifts of the crystal's sites run from the reference to the crystal, and are measured from the mean of the O atoms.", "The ideal field comes from the path's steepest slope of the energy against the polarisation, with the whole crystal turning over at once. Real crystals switch at far lower fields, by moving the walls between domains, if they don't break down first.", "The search went on to far references, which take a large shear, or a shift of over 1.2 Å for some atom or 0.56 Å as a root mean square.", "Of four far references that were found, DFT was given only the one that a learned potential, PET-OMat, chose after relaxing each itself. No value here is the potential's.", "References were sought only in the cell of the crystal's magnetic order. An antipolar order that needs a larger cell wasn't tried, and could lie far lower, even below the crystal.", "Where a cation has a lone pair, as Pb, Bi and Sn can, r²SCAN can greatly overstate the polar distortion, as it did in PbTiO₃ and Sn₂P₂S₆.", "Spin–orbit coupling, which the path leaves out, may narrow the gap along it, and if it closes the gap the polarisation doesn't hold.", "The remaining notes are on the crystal's structure and ground state.", "r²SCAN can choose the wrong magnetic order, or give one to a crystal that really has none."], "caution": "Some of these results are doubtful; see the notes after them.", "structure": {"cell": {"a": 5.738, "c": 14.712}, "sites": [["Ca", "3a", 0, 0, 0], ["Ca", "3a", 0, 0, 0.4976], ["Bi", "3a", 0, 0, 0.2207], ["Hf", "3a", 0, 0, 0.7184], ["O", "9b", 0.0599, 0.7201, 0.7837], ["O", "9b", 0.0696, 0.3705, 0.2885]], "relaxed_in": "r²SCAN", "starting_structure": "a calculated one from the Alexandria database"}, "values": {"spontaneous_polarisation_μC_per_cm2": 55.6, "switching_barrier_upper_bound_meV_per_atom": 33.4, "polar_well_depth_upper_bound_meV_per_atom": 26.8, "ideal_switching_field_upper_bound_MV_per_cm": 20.1, "its_components_along_the_axes_μC_per_cm2": {"c": 55.6}, "quanta_between_branches_μC_per_cm2": {"c": 169}, "shifts_along_the_polarisation_Å": {"Ca1": 1.07, "Ca2": 0.28, "Bi": 0.26, "Hf": 0.23, "O1": -0.09, "O2": 0.09}, "reference_band_gap_eV": 0.16, "reference_energy_above_the_crystal_meV_per_atom": 26.8, "reference_structure": {"space_group": "R-3", "cell": {"a": 5.815, "c": 14.372}, "sites": [["Ca", "6c", 0, 0, 0.2756], ["Bi", "3a", 0, 0, 0], ["Hf", "3b", 0, 0, 0.5], ["O", "18f", 0.027, 0.4055, 0.2534]]}}, "ground_state": {"method": "r²SCAN", "program": "dft", "energy_above_hull_meV_per_atom": 74, "magnetic_order": "antiferromagnetic"}, "notes_on_the_results": {"notes": ["The path has a hump, 56% of the way from the crystal to the reference. It may be far smaller or absent on a better path, and another route could be easier. Without the hump, the barrier would be the reference's own height.", "The path has a gap at every point that was calculated.", "A far one, in space group C2/m, lies 377 meV per atom above the crystal. It gives no polarisation, since it came out with no gap, or one under 0.15 eV, which in a magnet may be a failing of the calculation.", "The remaining notes are on the crystal's structure and ground state.", "In r²SCAN, a gap as narrow as this crystal's is often half the real one, or less.", "By the formula's charges, its Bi has a partly filled s shell, so in the real crystal those ions may split into two valences, and have no moments. In our tests the lowest forms of BaBiO₃, SrBiO₃ and BiO₂ had two Bi sites and no moments."]}, "run_times": {"this_property": ["r²SCAN relaxation, 3 runs (20 atoms, spin-polarised): from 30 s (75 k-points, 8 steps) to 81 s (75 k-points, 12 steps) on 16 vCPUs (AMD EPYC), summing to 2.5 min.", "r²SCAN single point, 2 runs (20 atoms, spin-polarised): 32 s (168 k-points) and 59 s (320 k-points) on 16 vCPUs (AMD EPYC).", "r²SCAN single point with band energies, 5 runs (20 atoms, 168 k-points, spin-polarised): from 37 s (bands at 15 k-points) to 59 s (bands at 122 k-points) on 16 vCPUs (AMD EPYC), summing to 3.8 min.", "r²SCAN single point with Berry-phase polarisation, 12 runs (20 atoms, 75 k-points, spin-polarised): 17 to 34 s each on 16 vCPUs (AMD EPYC), summing to 5.6 min.", "The learned potential PET-OMat, screening of polarisation-switching paths (20 atoms, 4 paths): 20 s on 4 vCPUs (Intel Xeon).", "Together these used 3.6 vCPU-hours."]}}